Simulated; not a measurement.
{"formula": "Ho5Re2O12", "space_group": "C2/m", "property": "Bader charges", "method": {"name": "r²SCAN, with Bader's analysis of the density", "program": "our DFT code", "known_error": "In our tests on ten compounds of lanthanides with 4f in the core, our DFT code's charge on the lanthanide was 0.03 to 0.08 e higher than VASP's, and no other element's differed by more."}, "notes": ["Sites are numbered by element in the order of the structure's list, and are given only where an element's atoms differ by 0.05 e or more.", "A Bader charge is not an oxidation state: in a salt it's usually smaller, and in an alloy it also counts how the atoms share the space.", "Our own script averages the atoms' charges, and gives any maximum of the density on a bond between two like atoms of a non-metal or metalloid to those atoms.", "The values leave out spin–orbit coupling.", "The remaining notes are on the crystal's structure and ground state.", "Ho is calculated as trivalent, with its 4f electrons held in the core, so their moment and levels are left out. Its PAW file is pslibrary's, regenerated with an added f projector that was set by agreement with VASP.", "The ground state's band edges weren't searched for again with spin–orbit coupling, so its gap with that may be too wide. The ground state's two gaps alone don't show whether spin–orbit coupling has inverted the bands.", "The ground state's values with spin–orbit coupling are our DFT code's without it, plus the changes that VASP finds in r²SCAN, since our DFT code can't add it with our PAW files that hold 4f electrons in the core.", "r²SCAN can choose the wrong magnetic order, or give one to a crystal that really has none."], "caution": "The crystal's structure or ground state is in some doubt; see the notes after the results.", "values": {"mean_charges_e": {"Ho": 2.21, "Re": 2.29, "O": -1.3}, "charges_of_unlike_sites_e": {"Ho1": 2.24, "Ho2": 2.19, "Ho3": 2.22, "O1": -1.14, "O2": -1.27, "O3": -1.43, "O4": -1.28}, "mean_basin_volumes_Å3": {"Ho": 13.1, "Re": 10.2, "O": 13.2}}, "structure": {"cell": {"a": 12.307, "b": 5.594, "c": 7.457, "beta": 107.94}, "sites": [["Ho", "2a", 0, 0, 0], ["Ho", "4i", 0.3034, 0, 0.1413], ["Ho", "4i", 0.3143, 0, 0.6752], ["Re", "4h", 0, 0.2132, 0.5], ["O", "4i", -0.0013, 0, 0.7066], ["O", "4i", 0.4989, 0, 0.3224], ["O", "8j", 0.154, 0.2521, 0.0736], ["O", "8j", 0.1651, 0.2532, 0.5844]], "relaxed_in": "r²SCAN", "starting_structure": "a measured one from the Crystallography Open Database"}, "ground_state": {"method": "r²SCAN", "program": "our DFT code", "energy_above_hull_meV_per_atom": 0, "magnetic_order_without_4f_moments": "ferromagnetic", "kind_of_order_is_decided_in_this_method": false}, "notes_on_the_results": {"notes": ["The remaining notes are on the crystal's structure and ground state.", "The magnetic order is undecided, since the lowest states are too close to rank with confidence.", "In r²SCAN, a gap as narrow as this crystal's is often half the real one, or less."]}, "run_times": {"this_property": ["Our DFT code, r²SCAN single point with Bader charges (19 atoms, 405 k-points, spin-polarised): 55 s on 16 vCPUs (AMD EPYC)."]}}